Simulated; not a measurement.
{"formula": "Co2RuIr", "space_group": "I-4m2", "property": "Mössbauer parameters", "of": {"nucleus": "99Ru"}, "method": {"name": "r²SCAN", "program": "dft", "known_error": "In our tests its isomer shifts missed 11 measured ones by 0.06 mm/s on average, of a range of 1.9."}, "notes": ["The parameters are for atoms at rest. Velocities are for the γ ray of 89.4 keV. The coupling is eQVzz, for the excited level's tabulated quadrupole moment Q of +231 mb (Stone, IAEA, INDC(NDS)-0833, 2021).", "The hyperfine field rests on the calculated magnetic order, leaves out its orbital and dipolar parts, which can be as large, and isn't given as a value. In our tests on two oxides, with parallel spins, it was 0.9 and 2.9 times the measured one.", "The isomer shift is against Ru metal, from the density at the nucleus by a straight line that is fitted to the measured shifts of 11 sites. Four of those are complex ions, which we calculated in salts of our own choice. We haven't compared this nucleus's calculated couplings with measured ones.", "Spin–orbit coupling is left out, which can move the gradients at and beside Ir. In our tests it moved some heavy elements' by next to nothing, and Bi's in Bi₂Se₃ by over half.", "The gradients are those of the magnetic state, whose order, uneven filling of the orbitals or slight distortion can give a site a gradient or an asymmetry that the structure's symmetry forbids.", "The remaining notes are on the crystal's structure and ground state.", "r²SCAN puts the magnetic metals Cr, Fe and Co too low in energy beside many of their compounds, so one that has been made can seem unstable, most of all where that element is among its competing phases.", "r²SCAN can give a metal moments that are too large, or that the real one lacks, and can choose the wrong order."], "structure": {"cell": {"a": 3.66, "c": 7.452}, "sites": [["Co", "2a", 0, 0, 0], ["Co", "2c", 0, 0.5, 0.25], ["Ru", "2b", 0, 0, 0.5], ["Ir", "2d", 0, 0.5, 0.75]], "relaxed_in": "r²SCAN", "starting_structure": "a calculated one from the Alexandria database"}, "values": {"sites": {"Ru": {"isomer_shift_mm_per_s": -0.06, "quadrupole_coupling_mm_per_s": -0.03, "Vzz_1e21_V_per_m2": -0.36, "asymmetry": 0, "Vzz_axis": "along c", "contact_hyperfine_field_T": null}}}, "ground_state": {"method": "r²SCAN", "program": "dft", "energy_above_hull_meV_per_atom": 144, "magnetic_order": "ferromagnetic"}, "notes_on_the_results": {"notes": ["At Ru the calculation gives a contact hyperfine field of −30.2 T, counted as positive along the crystal's net spin moment.", "By Löwdin's projections, Ru's d orbitals hold 7.35 electrons, and dxy + dx²−y² − (dxz + dyz)/2 − dz² is +0.09, with z along the axis of Vzz. These counts move charge from anions to cations, so they compare only between sites with like neighbours, and to about 0.03 electron. A positive imbalance makes Vzz more positive, but uneven p orbitals, which aren't counted, often outweigh it."]}, "run_times": {"this_property": ["r²SCAN single point with electric field gradients, 2 runs (4 atoms, spin-polarised): 96 s (8,192 k-points) and 3.7 min (21,296 k-points) on 16 vCPUs (AMD EPYC).", "r²SCAN single point (4 atoms, 4,800 k-points, spin-polarised): 3.2 min on 4 vCPUs (AMD EPYC).", "Together these used 97 vCPU-minutes."]}}